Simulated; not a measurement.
{"fragment": "Cp", "formula": "C5H5", "abbreviations": {"Cp": "cyclopentadienyl, C5H5"}, "face": "Al₃Sc(111)", "about": "Part of a network of reactions for the thermal atomic layer deposition of Al3Sc on itself. The slab was cut from the crystal at rev-vdW-DF2's lattice (a = 4.094 Å), and is 7.3 Å thick, with its lowest 50% of atoms held and Al and Sc outermost. In rev-vdW-DF2 it had the lowest surface energy of 9 endings of 5 low-index faces that aren't polar, each in its smallest cell, at chemical potentials midway between those of the film's equilibria with its two neighbouring solids. In rev-vdW-DF2's tests of this slab with Cl, CO and an adatom, a finer k-mesh than the energies' moved an energy of adsorption by up to 0.03 eV (2.3%), a wider cell (where the site was the same) by 0.04 eV (2.8%), and more held layers by 0.11 eV (7.6%), where the percentages are of those energies' mean size.", "method": "Plane-wave PAW DFT. rev-vdW-DF2 made the structures and vibrations, from starts that learned potentials proposed, and r²SCAN+rVV10, optB88-vdW and RPBE are single points on those structures. optB88-vdW is close kin to rev-vdW-DF2, so their agreement shows little, and RPBE has no dispersion, so it binds large fragments too weakly. A star marks what is adsorbed. Each fragment is alone in its cell on a clean face, where a film that grows is crowded and rough. Energies are electronic, with no zero-point energy unless they say so. The slab is Al48Sc16, with its lowest 32 atoms held, in a cell of 1.16 nm² by 22.5 Å, with a dipole correction. Its k-mesh is 2×2 shifted for structures and 3×3 shifted for energies, which are extrapolated from a Gaussian smearing of 0.2 eV. Each energy had a search for lower electronic states. rev-vdW-DF2's also tested for a magnet, and the other methods have spin only where it found one. Free molecules and solids were relaxed in rev-vdW-DF2 too, in cells and meshes of their own, and each method has one cutoff for them and the slab. Atoms count as bonded within 1.22 times the sum of their covalent radii plus 0.1 Å, and hollows of different stacking aren't told apart. Wavenumbers are with the slab held still, so by the reduced mass the stretch of a bond to one of its atoms is too low, by up to about half where that atom is much the lighter.", "search": "The learned potential PET-MAD relaxed 112 starts, which were made by docking it at random sites. It then tried 96 changes to the lowest. Another learned potential relaxed 144 more starts. DFT relaxed 3 of the proposed structures.", "known_errors": ["Against 9 binding energies of H, O and small molecules on Ru, Rh and Ir, derived from measurements, the mean absolute error was 0.33 eV (29% of the mean size) in rev-vdW-DF2, 0.49 (43%) in r²SCAN+rVV10, 0.33 (29%) in optB88-vdW and 0.29 (25%) in RPBE. In rev-vdW-DF2, all of them were too strong. RPBE's error is mostly that of NH₃ and two alkanes, which it binds too weakly or not at all. In rev-vdW-DF2, 7 differences between them of over 0.2 eV (0.61 on average) were 25% off, and 100% had the right sign. So rev-vdW-DF2 missed our pass mark (0.2 eV and 25%, with differences under 50% off and 85% right in sign). Trends between faces are barely tested. No measured case had a halogen, a precursor or a large ligand, or was on Mo or a compound.", "A random 75 early fragments were searched again, about three times as hard and from another seed. In rev-vdW-DF2 that found a state over 0.1 eV lower (3% of a mean formation energy) in 6 of them, by at most 0.8 eV. The larger ones among them had had about 50 to 65 starts on PET-MAD, where later ones have 112."], "formation_energy_eV": {"reaction": "5 CH4(g) → (Cp)* + 7.5 H2(g)", "rev-vdW-DF2": 4.34, "r²SCAN+rVV10": 5.09, "optB88-vdW": 4.32, "RPBE": 5.83, "range": "1.51 eV, 31% of their mean size (0.77 eV without RPBE)", "signs": "agree"}, "in_rev-vdW-DF2": {"bonded": "C to 1 Sc (×5)", "bonds_to_the_slab_Å": {"C1–Sc(s)": [2.53], "C3–Sc(s)": [2.54], "C5–Sc(s)": [2.54], "C7–Sc(s)": [2.54], "C9–Sc(s)": [2.54]}, "own_bonds_Å": {"C1–C3": 1.42, "C3–C5": 1.42, "C5–C7": 1.42, "C1–C9": 1.42, "C7–C9": 1.42}, "bader_charge_e": -0.59, "bader_charges_e": {"C1": -0.17, "C3": -0.16, "C5": -0.17, "C7": -0.16, "C9": -0.16}, "work_function_eV": {"clean": 4.43, "with_it": 4.12}, "d_band_centre_of_the_bonded_atoms_when_clean_eV": 1.95, "largest_move_of_a_slab_atom_Å": 0.43, "wavenumbers_cm-1": "34 69 72 211 259 268 591 592 769 770 778 813 814 861 863 989 991 1041 1044 1103 1237 1337 1340 1405 1408 3108 3109 3120 3125 3134", "structure_Å": "C1 0.00 0.00 2.46; H2 0.84 0.69 2.56; C3 0.08 -1.42 2.47; H4 1.00 -2.00 2.57; C5 -1.24 -1.94 2.46; H6 -1.51 -2.99 2.57; C7 -2.14 -0.84 2.46; H8 -3.22 -0.91 2.56; C9 -1.38 0.36 2.46; H10 -1.77 1.37 2.56; Sc(s) -0.92 -0.78 0.23"}, "run_times": ["a search for a fragment's poses with the learned potential PET-MAD (74 atoms): 497 s on 16 vCPUs (AMD EPYC).", "relaxations with a learned potential, and not DFT (74 atoms): 21 s on one shared H100.", "rev-vdW-DF2 relaxation of a slab, 4 runs (64 to 74 atoms): 17 to 287 s each on 16 vCPUs (AMD EPYC).", "rev-vdW-DF2 single point on a slab, with a search for lower electronic states, 3 runs (64 to 74 atoms): 12 to 175 s each on 16 vCPUs (AMD EPYC).", "r²SCAN+rVV10 single point on a slab, with a search for lower electronic states, 2 runs (64 to 74 atoms): 69 to 140 s each on 16 vCPUs (AMD EPYC).", "optB88-vdW single point on a slab, with a search for lower electronic states, 2 runs (64 to 74 atoms): 29 to 38 s each on 16 vCPUs (AMD EPYC).", "RPBE single point on a slab, with a search for lower electronic states, 2 runs (64 to 74 atoms): 25 to 27 s each on 16 vCPUs (AMD EPYC).", "rev-vdW-DF2 force constants of an adsorbate by finite differences in the DFT code, 2 runs (74 atoms): 337 to 379 s each on 16 vCPUs (AMD EPYC)."]}